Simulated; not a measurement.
{"formula": "LiScO2", "space_group": "I4_1/amd", "property": "Seebeck coefficient against doping and temperature", "of": {"carriers": "electrons"}, "method": {"name": "Boltzmann equation at a constant relaxation time, on HSE06's bands with spin–orbit coupling, as our own script fitted them to its levels and r²SCAN's", "program": "The DFT code and BoltzTraP2 26.3.1", "known_error": "In our only tests with gaps over 1 eV in r²SCAN, on three oxides and TiCoSb, whose gaps reach 2.2 eV, it fell short of all 14 measured coefficients, typically by a third."}, "notes": ["BoltzTraP2 interpolated the bands from 189 k-points that symmetry leaves distinct, and misses further points near the edges by about 1 meV.", "Each mass is that of one parabolic band with as many electrons and the same conductivity or Seebeck coefficient.", "The values without an axis are for grains of all orientations side by side.", "While one sign of carrier conducts, the coefficient depends on how the relaxation time changes with energy, and not on its length. The second set of values has scattering in proportion to the density of states, which in doped crystals missed measurements by more, nearly always falling short, and sometimes had the wrong sign.", "Doping only moves the Fermi level in the static crystal's bands, which is crude at 10²¹ per cm³. Phonon drag and polarons are left out, and whether the crystal can be so doped or so heated isn't calculated.", "The remaining notes are on the crystal's structure and ground state.", "The gap in r²SCAN is typically 20 to 30% too narrow, by our tests."], "caution": "The crystal's structure or ground state is in some doubt; see the notes after the results.", "values": {"net_doping_per_cm3": [1e+18, 1e+19, 1e+20, 1e+21], "seebeck_coefficient_microvolt_per_K": {"300 K": [-466, -271, -104, -54], "600 K": [-563, -366, -184, -97], "900 K": [-642, -445, -259, -138]}, "seebeck_coefficient_with_scattering_by_density_of_states_microvolt_per_K": {"300 K": [-416, -225, -72, 51], "600 K": [-505, -308, -126, 20], "900 K": [-558, -360, -169, -15]}, "seebeck_coefficient_by_axis_microvolt_per_K": {"a": {"300 K": [-466, -271, -104, -48], "600 K": [-562, -365, -182, -90], "900 K": [-637, -440, -253, -131]}, "c": {"300 K": [-466, -271, -104, -85], "600 K": [-574, -378, -201, -131], "900 K": [-676, -479, -296, -173]}}, "conductivity_over_relaxation_time_1e18_per_ohm_m_s": {"300 K": [0.041, 0.41, 4.0, 30], "600 K": [0.039, 0.39, 3.8, 28], "900 K": [0.035, 0.35, 3.3, 26]}, "conductivity_over_relaxation_time_by_axis_1e18_per_ohm_m_s": {"a": {"300 K": [0.054, 0.54, 5.3, 37], "600 K": [0.051, 0.51, 5.0, 35], "900 K": [0.045, 0.45, 4.4, 32]}, "c": {"300 K": [0.014, 0.14, 1.3, 14], "600 K": [0.013, 0.13, 1.3, 14], "900 K": [0.013, 0.13, 1.3, 13]}}, "fermi_level_above_the_conduction_band_bottom_eV": {"300 K": [-0.08, -0.01, 0.09, 0.33], "600 K": [-0.21, -0.08, 0.06, 0.3], "900 K": [-0.37, -0.19, 0.01, 0.27]}, "conductivity_mass_in_electron_masses": {"300 K": [0.69, 0.7, 0.71, 0.95], "600 K": [0.73, 0.73, 0.75, 1.0], "900 K": [0.81, 0.81, 0.84, 1.1]}, "seebeck_mass_in_electron_masses": {"300 K": [0.81, 0.81, 0.81, 1.8], "600 K": [0.86, 0.86, 0.9, 1.7], "900 K": [1.1, 1.1, 1.1, 1.8]}, "highest_power_factor_over_relaxation_time_1e10_W_per_m_K2_s": {"300 K": 8.6, "600 K": 26, "900 K": 50}, "doping_at_that_power_factor_per_cm3": {"300 K": 1e+21, "600 K": 1e+21, "900 K": 1e+21}, "seebeck_coefficient_at_that_power_factor_microvolt_per_K": {"300 K": -54, "600 K": -97, "900 K": -138}, "with_a_coefficient_of_at_least_100_microvolt_per_K": {"highest_power_factor_over_relaxation_time_1e10_W_per_m_K2_s": {"300 K": 4.4, "600 K": 24}, "doping_at_that_power_factor_per_cm3": {"300 K": 7e+19, "600 K": 8e+20}, "seebeck_coefficient_at_that_power_factor_microvolt_per_K": {"300 K": -130, "600 K": -100}}, "gap_of_these_bands_eV": 5.75}, "structure": {"origin_choice": 2, "cell": {"a": 4.18, "c": 9.277}, "sites": [["Li", "4a", 0, 0.75, 0.125], ["Sc", "4b", 0, 0.25, 0.375], ["O", "8e", 0, 0.25, 0.1461]], "relaxed_in": "r²SCAN", "starting_structure": "a calculated one from the Materials Project"}, "ground_state": {"method": "r²SCAN", "program": "dft", "energy_above_hull_meV_per_atom": 0, "magnetic_order": "none"}, "notes_on_the_results": {"notes": ["The bands are r²SCAN's, corrected by a fit to HSE06's own levels at 60 k-points. Near the edges the fit misses a point that is left out of it by about 5 meV, on average.", "The bands have a gap of 5.75 eV, against a gap of 4.52 eV in r²SCAN with spin–orbit coupling.", "Within 0.3 eV of their bottom, the conduction bands have minima at Γ (one valley).", "The highest power factor is sought among the dopings of 10¹⁷ to 10²¹ per cm³ that give the coefficient the carriers' own sign, and leave the Fermi level within 0.5 eV of the gap. At 300, 600 and 900 K it is still rising at one of those limits. At 300 and 600 K its coefficient is under 100 μV/K in size, so the carriers' own conduction of heat would leave a poor thermoelectric.", "The remaining notes are on the crystal's structure and ground state.", "Learned potentials relaxed some other structures of this formula and put them higher, and DFT didn't calculate them, so one may still be lower."]}, "run_times": {"this_property": ["r²SCAN+SOC single point with band energies, 2 runs (8 atoms, 128 k-points): 8 s (bands at 60 k-points) and 10 s (bands at 139 k-points) on 16 vCPUs (AMD EPYC).", "r²SCAN+SOC single point with band energies, 2 runs (8 atoms, 128 k-points): 8 s (bands at 12 k-points) and 11 s (bands at 29 k-points) on 4 vCPUs (AMD EPYC).", "Gaussian-process model of a hybrid's correction to the bands, 3 runs: 1 s each on 4 vCPUs (Intel Xeon), summing to 3 s.", "HSE06+SOC single point with band energies, 2 runs (8 atoms, 75 k-points, light settings): 27 s (bands at 28 k-points) and 29 s (bands at 20 k-points) on 16 vCPUs (AMD EPYC).", "BoltzTraP2, band interpolation and Boltzmann transport (8 atoms, 10 bands, 189 irreducible k-points): 10 s on 4 vCPUs (Intel Xeon).", "BoltzTraP2, band interpolation and search for valleys (8 atoms, 10 bands, 189 irreducible k-points): 3 s on 4 vCPUs (Intel Xeon).", "Together these used 22 vCPU-minutes."]}}